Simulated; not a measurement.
{"formula": "C21H14ClFO2", "space_group": "P-1", "property": "spin–orbit splittings at the band edges", "method": {"name": "r²SCAN with spin–orbit coupling", "program": "dft", "known_error": "In our tests on 11 semiconductors with no atom heavier than tellurium, r²SCAN's split-off energies were typically 5% under the measured ones (in Carrier and Wei, arXiv:cond-mat/0403409), while its gaps are usually too narrow, and its spin splittings have had only one test against measurement (Sakano et al., arXiv:1205.3005)."}, "notes": ["The bands, and so the gap, were made self-consistent with spin–orbit coupling, with no atom moved.", "The crystal has an inversion, which with time reversal keeps every level twofold, so no band's spins are split.", "Coordinates of k are in the reciprocal axes of the conventional cell.", "The remaining notes are on the crystal's structure and ground state.", "In a crystal of molecules, the gap in r²SCAN+rVV10 was typically 35 to 45% narrower than by G₀W₀ in our tests."], "values": {"r²SCAN_gap_without_the_coupling_eV": 2.46, "r²SCAN_gap_with_the_coupling_eV": 2.46, "valence_top_at": "zone-boundary point k = (0.5, 0, −0.5)", "conduction_bottom_at": "zone-boundary point k = (0.5, 0, −0.5)", "valence_spin_splitting_meV": 0, "valence_spin_splitting_coefficient_α_eV_Å": 0, "conduction_spin_splitting_meV": 0, "conduction_spin_splitting_coefficient_α_eV_Å": 0}, "structure": {"cell": {"a": 8.776, "b": 9.519, "c": 11.296, "alpha": 101.63, "beta": 103.09, "gamma": 113.5}, "sites": [["C", "2i", -0.0095, 0.061, 0.1819], ["C", "2i", 0.0095, 0.6418, 0.6126], ["C", "2i", 0.0164, 0.1606, 0.1068], ["C", "2i", 0.0421, 0.4941, 0.7597], ["C", "2i", 0.1022, 0.3682, 0.9335], ["C", "2i", 0.1155, 0.6132, 0.705], ["C", "2i", 0.142, 0.5961, 0.2804], ["C", "2i", 0.1353, 0.0559, 0.2572], ["C", "2i", 0.173, 0.4512, 0.4268], ["C", "2i", 0.1665, 0.4681, 0.855], ["C", "2i", 0.1859, 0.2551, 0.106], ["C", "2i", 0.2202, 0.3528, 0.0231], ["C", "2i", 0.2503, 0.5699, 0.3743], ["C", "2i", 0.3059, 0.1514, 0.2613], ["C", "2i", 0.3307, 0.2505, 0.1859], ["C", "2i", 0.3355, 0.1021, 0.6391], ["C", "2i", 0.3879, 0.9849, 0.6039], ["C", "2i", 0.3989, 0.2006, 0.7667], ["C", "2i", 0.4366, 0.9415, 0.1735], ["C", "2i", 0.4894, 0.8235, 0.1399], ["C", "2i", 0.4956, 0.0343, 0.3022], ["H", "2i", 0.0381, 0.6913, 0.0819], ["H", "2i", 0.0664, 0.7336, 0.5702], ["H", "2i", 0.0965, 0.835, 0.9522], ["H", "2i", 0.1396, 1.0129, 0.8166], ["H", "2i", 0.2041, 0.6897, 0.2409], ["H", "2i", 0.258, 0.6826, 0.7358], ["H", "2i", 0.2453, 0.1168, 0.5657], ["H", "2i", 0.3585, 0.4183, 0.0323], ["H", "2i", 0.3413, 0.9092, 0.5048], ["H", "2i", 0.3925, 0.6418, 0.4075], ["H", "2i", 0.352, 0.9622, 0.1007], ["H", "2i", 0.3603, 0.2942, 0.7935], ["H", "2i", 0.4634, 0.3241, 0.188], ["H", "2i", 0.4429, 0.7499, 0.04], ["O", "2i", 0.3252, 0.5327, 0.8675], ["O", "2i", 0.4474, 0.1512, 0.3444], ["Cl", "2i", 0.3046, 0.4191, 0.5462], ["F", "2i", 0.1119, 0.9575, 0.3289]], "relaxed_in": "r²SCAN+rVV10", "starting_structure": "a measured one from the Crystallography Open Database"}, "ground_state": {"method": "r²SCAN+rVV10", "program": "dft", "energy_above_hull_meV_per_atom": 249, "magnetic_order": "none"}, "notes_on_the_results": {"notes": ["Without the coupling, neither edge is a threefold level that lies clear of the other bands, so no split-off energy is given.", "The remaining notes are on the crystal's structure and ground state.", "Its volume ends 8% smaller than in the measured structure from which it began. The calculation leaves out thermal and zero-point expansion."]}, "run_times": {"this_property": ["r²SCAN single point, 2 runs (78 atoms): 19 s (12 k-points) and 37 s (60 k-points) on 16 vCPUs (Intel Xeon).", "r²SCAN single point with band energies, 3 runs (78 atoms, 12 k-points): from 26 s (bands at 30 k-points) to 55 s (bands at 69 k-points) on 16 vCPUs (Intel Xeon), summing to 1.9 min.", "r²SCAN+SOC single point with band energies (78 atoms, 12 k-points, with a search for the band edges over many further k-points): 42 s on 16 vCPUs (Intel Xeon).", "Together these used 56 vCPU-minutes."]}}